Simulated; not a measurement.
{"formula": "BiInO3", "space_group": "Pnma", "property": "elastic stiffness", "method": {"name": "r²SCAN, from the stresses under strains of about 1% with the atoms relaxed, at 0 K", "program": "dft", "known_error": "In our tests of r²SCAN on semiconductors and insulators without moments, the bulk modulus was typically 6% from the measured one (167 crystals), and the shear modulus 4%, mostly too high (57)."}, "notes": ["The constants are the independent ones, in Voigt's notation, with x along a and y in the plane of a and b.", "The first three moduli are a polycrystal's, as Hill's means of Reuss's and Voigt's bounds, and they give the sound speeds and the Debye temperature. The hydrostatic bulk modulus is a single crystal's, in the limit of zero pressure. The minimum conductivity is Cahill's estimate of what vibrations alone would carry in the same solid fully disordered, at high temperature, and isn't the crystal's.", "An elastically stable crystal can still have unstable vibrations.", "The values leave out spin–orbit coupling.", "The remaining notes are on the crystal's structure and ground state.", "A real form can lie above another if it is made at high pressure or temperature. DFT can also misrank two forms, as r²SCAN puts rutile above anatase, and hcp Co above bcc.", "With spin–orbit coupling a gap in r²SCAN is usually too narrow, so it needn't be nearer the real one than the gap without."], "values": {"bulk_modulus_GPa": 148, "shear_modulus_GPa": 60.4, "young_modulus_GPa": 159, "poisson_ratio": 0.32, "elastically_stable": true, "elastic_constants_GPa": {"C11": 242, "C12": 115, "C13": 106, "C22": 207, "C23": 111, "C33": 225, "C44": 71.5, "C55": 49.6, "C66": 71.0}, "density_g_per_cm3": 8.99, "hydrostatic_bulk_modulus_GPa": 148, "bulk_modulus_bounds_GPa": [148, 149], "shear_modulus_bounds_GPa": [59.6, 61.2], "universal_anisotropy_index": 0.14, "bulk_over_shear_modulus": 2.46, "young_moduli_along_x_y_z_GPa": [165, 132, 155], "linear_compressibilities_along_x_y_z_per_TPa": [1.92, 2.55, 2.29], "longitudinal_sound_speed_km_per_s": 5.05, "transverse_sound_speed_km_per_s": 2.59, "mean_sound_speed_km_per_s": 2.9, "debye_temperature_K": 361, "minimum_lattice_thermal_conductivity_W_per_m_K": 0.99}, "structure": {"cell": {"a": 6.039, "b": 8.125, "c": 5.6}, "sites": [["Bi", "4c", 0.0409, 0.25, 0.4882], ["In", "4a", 0, 0, 0], ["O", "4c", 0.4548, 0.25, 0.6327], ["O", "8d", 0.1841, 0.5575, 0.67]], "relaxed_in": "r²SCAN", "starting_structure": "a calculated one from the Materials Project"}, "ground_state": {"method": "r²SCAN", "program": "dft", "energy_above_hull_meV_per_atom": 36, "magnetic_order": "none"}, "notes_on_the_results": {"notes": ["The remaining notes are on the crystal's structure and ground state.", "Another structure of this formula, one from the Materials Project in space group Pna2_1, lies 8 meV per atom below the crystal.", "Without spin–orbit coupling, a wide gap in r²SCAN of an oxide of Bi is typically within about 10% of the measured edge of absorption."]}, "run_times": {"this_property": ["r²SCAN relaxation in a fixed cell for the elastic constants, 7 runs (20 atoms, 72 k-points): from 19 s (5 steps) to 83 s (7 steps) on 16 vCPUs (AMD EPYC), summing to 4.4 min."]}}